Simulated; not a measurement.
{"formula": "MnGa2O4", "space_group": "Fd-3m", "property": "refractive index and optical absorption", "method": {"name": "r²SCAN+U by independent particles, moved to HSE06's gap, without excitons, local fields, phonons or spin–orbit coupling", "program": "dft", "known_error": "We have no test on magnets, and in our tests on 54 other crystals with direct gaps over 1.2 eV, it missed the refractive index measured below the gap by 3% on average."}, "notes": ["In a magnet one shift for all transitions is crude, and those within an ion's own shell, which colour many such crystals, are missing.", "The onsets share the error of HSE06's gap. In our tests on eight chalcogenides of divalent manganese, HSE06 missed the measured gap by 0.3 eV on average, and was about 1 eV too narrow in the one oxide.", "The remaining notes are on the crystal's structure and ground state.", "In our tests on oxides of divalent Mn or Ni, the gap in r²SCAN with a U was mostly too narrow, by up to 1.8 eV.", "r²SCAN+U can choose the wrong magnetic order, or give one to a crystal that really has none."], "values": {"refractive_index_at_long_wavelengths": 1.91, "electronic_permittivity": 3.64, "refractive_index_at_589_nm": 1.94, "abbe_number": 33, "onset_of_direct_absorption_at_1_per_μm_eV": 3.26, "onset_above_band_gap_eV": 0.06, "onset_of_direct_absorption_at_10_per_μm_eV": 5.78, "direct_absorption_at_589_nm_per_μm": 0, "efficiency_of_an_ideal_solar_cell_0.5_μm_thick_by_direct_absorption_percent": 2.2}, "structure": {"origin_choice": 2, "cell": {"a": 8.454}, "sites": [["Mn", "8a", 0.125, 0.125, 0.125], ["Ga", "16d", 0.5, 0.5, 0.5], ["O", "32e", 0.2642, 0.2642, 0.2642]], "relaxed_in": "r²SCAN+U (U = 1.7 eV on Mn)", "starting_structure": "a calculated one from the Open Quantum Materials Database"}, "ground_state": {"method": "r²SCAN+U", "program": "dft", "energy_above_hull_meV_per_atom": 0, "magnetic_order": "antiferromagnetic"}, "notes_on_the_results": {"notes": ["Every transition is moved up by 0.93 eV, which makes the least direct gap 3.21 eV, as in HSE06. That is also its band gap.", "The transition across r²SCAN+U's least direct gap, at Γ, is allowed: its Kane energy 2|p|²/m is 1.6 eV, as a mean over polarisations. That is summed over the 3 transitions within about 0.03 eV of the lowest.", "Up to 10 eV, the mean ε₂, smoothed, has a peak of 4.3 at 9.3 eV."]}, "run_times": {"this_property": ["HSE06 single point with band energies (14 atoms, 4×4×4 k-mesh, bands at 1 k-point, spin-polarised): 26 s on 16 vCPUs (AMD EPYC).", "r²SCAN+U single point with independent-particle optics, 2 runs (14 atoms, 7×7×7 k-mesh, spin-polarised): 20 s (1 k-point for the optics, 30 empty bands) and 3.6 min (47 empty bands) on 4 vCPUs (AMD EPYC).", "Together these used 23 vCPU-minutes."]}}